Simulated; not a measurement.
{"formula": "MgAu5Te", "space_group": "P4/mmm", "property": "optical response and colour of a metal", "method": {"name": "r²SCAN", "program": "dft", "known_error": "In our tests on 21 metals, its reflectance near 633 nm missed the measured one by 4 percentage points in the median, but by 19 to 28 in copper, TiN and AuAl₂, and in an earlier test by 38 in VN."}, "notes": ["The spectrum is that of independent particles, without local fields or spin–orbit coupling. The free electrons' damping isn't calculated, but taken as 0.1 eV. The transitions between bands are smeared by 0.1 eV, and their lifetimes, which would smooth peaks and dips, are left out.", "A reflectance is a flat surface's at normal incidence, and the colour is that of its mirror reflection in daylight. They and ε are means over polarisations. The film is free-standing and has that mean ε, and the sunlight is AM1.5G. The sphere is far smaller than the wavelength, and a value for a range is a mean over photon energy.", "r²SCAN puts the filled d bands of Au too high, so any transitions from them begin too low, in a true metal by some tenths of an eV.", "The lowest plasmon is taken as the first energy at which ε₁ rises through zero with an ε₂ under 2, or under 5 if that zero is sharp."], "values": {"unscreened_plasma_energy_of_free_electrons_eV": 6.5, "least_unscreened_plasma_energy_over_polarisations_eV": 6.17, "polarisation_of_plasmon_and_onset": "along c", "lowest_plasmon_eV": null, "interband_onset_eV": null, "reflectance_percent": {"450 nm": 57, "550 nm": 61, "633 nm": 64, "650 nm": 66}, "permittivity_at_633_nm": {"ε1": -9.1, "ε2": 14}, "interband_ε2": {"0.5 eV": 127, "0.75 eV": 65, "1 eV": 24, "1.25 eV": 13, "1.5 eV": 14, "2 eV": 13, "3 eV": 9.3, "5 eV": 5.2}, "plasmonic_quality_−ε1/ε2_at_633_nm": 0.67, "colour_CIELAB": {"L*": 82, "a*": 0, "b*": 3, "C*": 3}, "sunlight_absorbed_by_an_opaque_piece_percent": 28, "daylight_through_a_10_nm_film_percent": 29, "width_of_hyperbolic_range_eV": 0.0, "absorption_of_a_small_sphere_in_water_um2_per_um3": {"400 to 700 nm": 21, "700 to 1350 nm": 3.9}, "mean_interband_ε2_from_800_to_2500_nm": 42}, "structure": {"cell": {"a": 4.088, "c": 8.377}, "sites": [["Mg", "1a", 0, 0, 0], ["Au", "1c", 0.5, 0.5, 0], ["Au", "4i", 0, 0.5, 0.243], ["Te", "1d", 0.5, 0.5, 0.5]], "relaxed_in": "r²SCAN", "starting_structure": "a calculated one from the Alexandria database"}, "ground_state": {"method": "r²SCAN", "program": "dft", "energy_above_hull_meV_per_atom": 130, "magnetic_order": "none"}, "notes_on_the_results": {"notes": ["The free electrons' plasma energy is 6.50 eV (6.2 across c and 7.1 along c). The plasmon is given for light polarised along c, where the crystal conducts best. That polarisation's ε₁ first rises through zero at 7.96 eV, but with an ε₂ of 2.6 that is too damped to count as a plasmon. With such a loss a zero counts only if its width is under a fifth of its energy, and this one's width is more than that energy. That polarisation has no plasmon up to 22 eV.", "Up to 8 eV, the mean ε₂ of the transitions between bands has a local peak of 130 at 0.4 eV. For light polarised along c, the ε₂ of the transitions between bands is already over 1 at 0.3 eV, the lowest energy that is looked at, so no onset is given.", "At 633 nm, depending on the polarisation, it reflects 63% across c and 66% along c, a contrast of 3 points.", "The absorption of a small sphere of it in water has no strong, clear peak between 0.5 and 5 eV, but rises to 101 μm² per μm³ by 5 eV. The sphere's plasmon needs ε₁ near −3.5 and a small ε₂.", "From 7.34 eV to 7.50 eV, ε₁ is negative for one polarisation and positive for another. But to count as hyperbolic it has to be larger in size than ε₂ in both, and no such range is 0.05 eV wide. Within that stretch it comes nearest at 7.44 eV, where ε is 0.03 + 3.4i across c and −0.20 + 2.8i along c."]}, "run_times": {"this_property": ["r²SCAN single point with independent-particle optics (7 atoms, 432 k-points, 104 bands, k·p interpolation between the k-points): 47 s on 4 vCPUs (AMD EPYC)."]}}